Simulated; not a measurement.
{"formula": "CsCaHgCl5", "space_group": "C2/c", "property": "electric field gradients and quadrupole couplings", "method": {"name": "r²SCAN+rVV10", "program": "dft", "known_error": "These runs use's own PAW data, which differ from the ground state's."}, "notes": ["The gradients are for atoms at rest. Vzz is the tensor's principal value of largest size. A coupling is the size of eQVzz/h, for the isotope's tabulated quadrupole moment Q (Stone, IAEA, INDC(NDS)-0833, 2021). A site's number counts its element's sites in the structure's order.", "Spin–orbit coupling is left out, which can move the gradients at and beside Hg. In our tests it moved some heavy elements' by next to nothing, and Bi's in Bi₂Se₃ by over half.", "We haven't compared a gradient at Hg with measurement, so the known error doesn't cover it.", "The remaining notes are on the crystal's structure and ground state.", "The gap of a halide in r²SCAN+rVV10 is typically 25 to 35% too narrow, by our tests."], "structure": {"cell": {"a": 8.932, "b": 12.325, "c": 9.9, "beta": 109.9}, "sites": [["Cs", "4e", 0, 0.3464, 0.25], ["Ca", "4a", 0, 0, 0], ["Hg", "4e", 0, 0.6828, 0.25], ["Cl", "4e", 0, 0.0715, 0.25], ["Cl", "8f", 0.1081, 0.2058, 0.5922], ["Cl", "8f", 0.1883, 0.4287, 0.9521]], "relaxed_in": "r²SCAN+rVV10", "starting_structure": "a calculated one from the Alexandria database"}, "values": {"sites": {"Cs": {"Vzz_1e21_V_per_m2": 6.14, "asymmetry": 0.46, "isotope": "133Cs", "quadrupole_coupling_size_MHz": 0.509, "highest_NQR_line_MHz": 0.107}, "Ca": {"Vzz_1e21_V_per_m2": -2.72, "asymmetry": 0.36, "isotope": "43Ca", "quadrupole_coupling_size_MHz": 2.69, "highest_NQR_line_MHz": 0.568}, "Hg": {"Vzz_1e21_V_per_m2": -11.6, "asymmetry": 0.6, "Vzz_axis": "at 47° to its shortest bond (to Cl)", "isotope": "201Hg", "quadrupole_coupling_size_MHz": 109, "highest_NQR_line_MHz": 57.6}, "Cl1": {"Vzz_1e21_V_per_m2": 2.88, "asymmetry": 0.32, "isotope": "35Cl", "quadrupole_coupling_size_MHz": 5.69, "highest_NQR_line_MHz": 2.89}, "Cl2": {"Vzz_1e21_V_per_m2": 13.3, "asymmetry": 0.18, "isotope": "35Cl", "quadrupole_coupling_size_MHz": 26.3, "highest_NQR_line_MHz": 13.2}, "Cl3": {"Vzz_1e21_V_per_m2": 13.7, "asymmetry": 0.16, "isotope": "35Cl", "quadrupole_coupling_size_MHz": 27.1, "highest_NQR_line_MHz": 13.6}}}, "ground_state": {"method": "r²SCAN+rVV10", "program": "dft", "energy_above_hull_meV_per_atom": 60, "magnetic_order": "none"}, "run_times": {"this_property": ["r²SCAN+rVV10 single point with electric field gradients (16 atoms, 84 k-points): 57 s on 4 vCPUs (Intel Xeon)."]}}